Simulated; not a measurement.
{"series": "insertion in a surface bond, as the crystal changes (reaction: SiH₂(g) + H* → SiH₃*; face: (110); cover of the other sites: H)", "what_changes": "the crystal", "about": "These values are gathered from the members' own records, and the series may have further members that aren't given here. A pair of members is compared in the methods that have both. The methods disagree on it if two put it in opposite orders, each by more than any stated margin, and it's otherwise too close to tell if one is within that margin. Signs are counted likewise. A percentage is null where the mean size is within the margin. Agreement between methods doesn't show that they're right.", "quantities": [{"quantity": "the reaction energy, in eV", "methods_and_checks": ["Plane-wave PAW DFT on slabs in the DFT code, with no zero-point terms. A learned potential proposed the structures, r²SCAN+rVV10 converged them, and any other method is a single point on those. This sort of step hasn't been checked against measurements. Where 17 of our saddles' energies from the gas were set against experiments, mostly for small molecules on silicon and metals, r²SCAN+rVV10 was off by 0.38 eV on average (70% of their mean size), and too low in 16. On the same structures the error was 0.30 eV (55%) in rev-vdW-DF2, 0.28 eV (51%) in RPBE. RPBE has no dispersion term, so can put a state that dispersion binds, as it does a large adsorbed molecule, far too high. The methods' agreement is therefore also counted without it. A value “on a cluster” is a hybrid's on the slab, corrected to the named method on a cluster that is cut from it, and so isn't independent of that hybrid's."], "members": [{"member": "Ge, at a surface Ge atom", "note": "Its own record lists a doubt.", "r²SCAN+rVV10": -3.04, "CCSD(T) on a cluster": -2.82, "HSE06-D3(BJ)": -3.09, "rev-vdW-DF2": -2.79, "RPBE": -2.44, "ωB97M-V": -2.76}, {"member": "Si, at a surface Si atom", "note": "Its own record lists a doubt.", "r²SCAN+rVV10": -2.89, "CCSD(T) on a cluster": -2.66, "HSE06-D3(BJ)": -2.95, "rev-vdW-DF2": -2.65, "RPBE": -2.28, "ωB97M-V": -2.6}], "agreement": {"margin": 0.03, "all methods but CCSD(T) on a cluster and RPBE": {"on_each_member's_sign": {"agree": 2, "disagree": 0}, "on_each_pair's_order": {"agree": 1, "disagree": 0}}, "all methods": {"on_each_member's_sign": {"agree": 2, "disagree": 0}, "on_each_pair's_order": {"agree": 1, "disagree": 0}}, "HSE06-D3(BJ) against r²SCAN+rVV10": {"on_each_member's_sign": {"agree": 2, "disagree": 0}, "on_each_pair's_order": {"agree": 1, "disagree": 0}, "mean_difference": -0.055, "mean_absolute_difference_as_percent_of_the_mean_size": 1.9, "mean_absolute_difference_in_changes_between_members_as_percent_of_their_mean_size": 6.7}, "rev-vdW-DF2 against r²SCAN+rVV10": {"on_each_member's_sign": {"agree": 2, "disagree": 0}, "on_each_pair's_order": {"agree": 1, "disagree": 0}, "mean_difference": 0.245, "mean_absolute_difference_as_percent_of_the_mean_size": 8.3, "mean_absolute_difference_in_changes_between_members_as_percent_of_their_mean_size": 6.7}, "ωB97M-V against r²SCAN+rVV10": {"on_each_member's_sign": {"agree": 2, "disagree": 0}, "on_each_pair's_order": {"agree": 1, "disagree": 0}, "mean_difference": 0.285, "mean_absolute_difference_as_percent_of_the_mean_size": 9.6, "mean_absolute_difference_in_changes_between_members_as_percent_of_their_mean_size": 6.7}, "CCSD(T) on a cluster against r²SCAN+rVV10": {"on_each_member's_sign": {"agree": 2, "disagree": 0}, "on_each_pair's_order": {"agree": 1, "disagree": 0}, "mean_difference": 0.225, "mean_absolute_difference_as_percent_of_the_mean_size": 7.6, "mean_absolute_difference_in_changes_between_members_as_percent_of_their_mean_size": 6.7}, "RPBE against r²SCAN+rVV10": {"on_each_member's_sign": {"agree": 2, "disagree": 0}, "on_each_pair's_order": {"agree": 1, "disagree": 0}, "mean_difference": 0.605, "mean_absolute_difference_as_percent_of_the_mean_size": 20.4, "mean_absolute_difference_in_changes_between_members_as_percent_of_their_mean_size": 6.7}}}]}